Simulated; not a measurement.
{"formula": "Ba2Ti7O16", "space_group": "R-3", "property": "Seebeck coefficient against doping and temperature", "of": {"carriers": "holes"}, "method": {"name": "Boltzmann equation at a constant relaxation time, on r²SCAN's bands with spin–orbit coupling", "program": "The DFT code and BoltzTraP2 26.3.1", "known_error": "In our only tests with gaps over 1 eV in r²SCAN, on three oxides and TiCoSb, whose gaps reach 2.2 eV, it fell short of all 14 measured coefficients, typically by a third. Our checks add no k-points between the lines that a note describes, so a value can occasionally be off by several times what they show, above all where many bands cross near an edge, as in a supercell."}, "notes": ["Each mass is that of one parabolic band with as many holes and the same conductivity or Seebeck coefficient.", "The values without an axis are for grains of all orientations side by side.", "While one sign of carrier conducts, the coefficient depends on how the relaxation time changes with energy, and not on its length. The second set of values has scattering in proportion to the density of states, which in doped crystals missed measurements by more, nearly always falling short, and sometimes had the wrong sign.", "Doping only moves the Fermi level in the static crystal's bands, which is crude at 10²¹ per cm³. Phonon drag and polarons are left out, and whether the crystal can be so doped or so heated isn't calculated.", "The remaining notes are on the crystal's structure and ground state.", "The gap in r²SCAN is typically 20 to 30% too narrow, by our tests."], "caution": "Some of these results are doubtful; see the notes after them.", "structure": {"cell": {"a": 6.168, "c": 25.366}, "sites": [["Ba", "6c", 0, 0, 0.3337], ["Ti", "3a", 0, 0, 0], ["Ti", "18f", 0.0021, 0.3681, 0.8818], ["O", "6c", 0, 0, 0.2301], ["O", "6c", 0, 0, 0.436], ["O", "18f", 0.0057, 0.2589, 0.9526], ["O", "18f", 0.0161, 0.2803, 0.138]], "relaxed_in": "r²SCAN", "starting_structure": "a guess, made by putting other elements into a known structure and scaling its cell"}, "values": {"net_doping_per_cm3": [1e+18, 1e+19, 1e+20, 1e+21], "seebeck_coefficient_microvolt_per_K": {"300 K": [756, 558, 362, 172], "600 K": [814, 615, 417, 218], "900 K": [844, 646, 448, 249]}, "seebeck_coefficient_with_scattering_by_density_of_states_microvolt_per_K": {"300 K": [635, 438, 254, 125], "600 K": [765, 567, 371, 185], "900 K": [815, 617, 419, 224]}, "seebeck_coefficient_by_axis_microvolt_per_K": {"a": {"300 K": [778, 580, 384, 189], "600 K": [827, 628, 430, 230], "900 K": [853, 654, 456, 256]}, "c": {"300 K": [719, 521, 324, 135], "600 K": [779, 581, 382, 184], "900 K": [818, 620, 421, 224]}}, "conductivity_over_relaxation_time_1e18_per_ohm_m_s": {"300 K": [0.0082, 0.082, 0.82, 8.0], "600 K": [0.0065, 0.065, 0.65, 6.2], "900 K": [0.0052, 0.052, 0.51, 4.9]}, "conductivity_over_relaxation_time_by_axis_1e18_per_ohm_m_s": {"a": {"300 K": [0.0077, 0.077, 0.77, 8.1], "600 K": [0.007, 0.07, 0.7, 6.9], "900 K": [0.0059, 0.059, 0.59, 5.7]}, "c": {"300 K": [0.0092, 0.092, 0.9, 7.6], "600 K": [0.0054, 0.054, 0.54, 4.7], "900 K": [0.0037, 0.037, 0.37, 3.4]}}, "fermi_level_below_the_valence_band_top_eV": {"300 K": [-0.14, -0.09, -0.02, 0.05], "600 K": [-0.36, -0.25, -0.13, 0.0], "900 K": [-0.6, -0.42, -0.24, -0.06]}, "conductivity_mass_in_electron_masses": {"300 K": [3.4, 3.4, 3.5, 3.5], "600 K": [4.3, 4.3, 4.4, 4.6], "900 K": [5.5, 5.5, 5.5, 5.7]}, "seebeck_mass_in_electron_masses": {"300 K": [7.6, 7.7, 7.7, 7.5], "600 K": [6.0, 6.0, 5.9, 5.6], "900 K": [5.0, 5.0, 5.0, 4.8]}, "highest_power_factor_over_relaxation_time_1e10_W_per_m_K2_s": {"300 K": 24, "600 K": 29, "900 K": 30}, "doping_at_that_power_factor_per_cm3": {"300 K": 1e+21, "600 K": 1e+21, "900 K": 1e+21}, "seebeck_coefficient_at_that_power_factor_microvolt_per_K": {"300 K": 172, "600 K": 218, "900 K": 249}, "gap_of_these_bands_eV": 2.85}, "ground_state": {"method": "r²SCAN", "program": "dft", "energy_above_hull_meV_per_atom": 146, "magnetic_order": "none"}, "notes_on_the_results": {"notes": ["The bands have a gap of 2.85 eV, against a gap of 2.86 eV without spin–orbit coupling.", "Within 0.3 eV of their top, the valence bands have maxima at Γ (one valley), at Γ (one valley, 0.03 eV lower) and at a point near k = (0, 0, 0.88) (2 valleys, 0.12 eV lower). Here k is in the reciprocal axes of the conventional cell. Valleys with a barrier of under 15 meV between them count as one. Where two bands cross, the interpolation can make the crossing look like a valley.", "The sums count the calculated bands' states within 1.2 eV of the band edges, with BoltzTraP2's limit on the Fermi function's argument (fd._FD_XMAX) set to 60. For the second set, our script finds the mean squared velocity at each energy in bins of 0.005 meV, on up to eight randomly shifted k-meshes.", "BoltzTraP2 interpolated the bands from 482 k-points that symmetry leaves distinct, and misses further points near the edges by about 2 meV. The crystal's lattice planes lie up to 8.5 Å apart, so each k-point near a band edge was put on a line of 16 across the zone, at right angles to those planes. As a check, the sums were repeated with lines of half as many, and with a Fourier series that is smoother from one line to the next, each time with other random shifts. That changes the given tables of Seebeck coefficients and conductivities by 1% or less, with a coefficient's size taken as at least 86 μV/K and at most 500.", "The highest power factor is sought among the dopings of 10¹⁷ to 10²¹ per cm³ that give the coefficient the carriers' own sign, and leave the Fermi level within 0.5 eV of the gap. At 300, 600 and 900 K it is still rising at one of those limits."]}, "run_times": {"this_property": ["r²SCAN+SOC single point with band energies, 2 runs (25 atoms, 32 k-points): 29 s (bands at 35 k-points) and 88 s (bands at 163 k-points) on 16 vCPUs (AMD EPYC).", "r²SCAN+SOC single point with band energies, 2 runs (25 atoms, 32 k-points, bands at 165 k-points): 3.6 to 6.5 min each on 16 vCPUs (Intel Xeon).", "BoltzTraP2, band interpolation and Boltzmann transport, 3 runs (25 atoms, 28 bands): from 55 s (242 irreducible k-points) to 58 s (482 irreducible k-points) on 4 vCPUs (AMD EPYC), summing to 2.8 min.", "BoltzTraP2, band interpolation and search for valleys (25 atoms, 28 bands, 158 irreducible k-points): 3 s on 4 vCPUs (AMD EPYC).", "Together these used 3.4 vCPU-hours."]}}